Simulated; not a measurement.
{"material": "Ti(0001) on ZrO₂(100) (polar orthorhombic hafnia structure)", "family": "metal films on ceramics with which they would react", "design": {"metal": "Ti(0001)", "substrate": "o-ZrO2(100)"}, "interface": "Ti(0001) on ZrO₂(100) (polar orthorhombic hafnia structure)", "metal_structure": "hcp", "model": "A clean film on a clean face, at 0 K. It is strained to a common cell with at least six of its atoms to a layer, and never to a smaller one or a multiple of that, even where the two lattices match, so it usually meets the face at many different sites. The work of adhesion is the work to part them, or twice the metal's surface energy if that is less. The contact angle follows from it by the Young–Dupré equation.", "method": "r²SCAN+rVV10 with PAW at 450 eV, in the DFT code. The learned potential PET-MAD searched for the face's reconstruction and the film's placing, and DFT relaxed the lowest that it found, with the ceramic's lower half held and the film's outer layers rigid. There is no dipole correction. Each material's crystal and surface energy, and an insulator's band edges, were calculated once beforehand, and aren't among this design's timed runs.", "check_against_measurements": {"summary": "This method failed its check. On 45 pairs that would react, changes in the work of adhesion were 1.3 J/m² from those of liquid drops, mostly read at second hand, where 0.45 was allowed and predicting none gives 0.94. Under half of the large changes had the right sign. The drops' works were divided by 0.78, for temperature. A real drop lies on the products of its reaction, while this film lies on the unreacted crystal. The angle was not scored, and the height and any barrier are unchecked.", "properties": {}}, "caution": "Some of these results are doubtful; see the notes after them.", "work_of_adhesion_J_per_m2": 3.19, "work_to_part_J_per_m2": 3.19, "work_to_part_before_sides_relax_J_per_m2": 5.45, "work_to_part_by_PET_MAD_J_per_m2": 3.0, "given_back_as_sides_relax_J_per_m2": {"film": 0.19, "ceramic": 2.07}, "contact_angle_degrees": 71, "metal_surface_energy_J_per_m2": 2.4, "ceramic_surface_energy_mean_of_both_faces_J_per_m2": 1.82, "first_layer_above_highest_ceramic_atom_angstrom": 1.14, "first_layer_to_nearest_ceramic_atom": {"Ti–O": {"least_angstrom": 1.91, "mean_angstrom": 2.06, "film_atoms": 10, "film_atoms_near_the_least": 10, "near_means_within_angstrom": 0.35}, "Ti–Zr": {"least_angstrom": 2.82, "mean_angstrom": 3.05, "film_atoms": 10, "film_atoms_near_the_least": 7, "near_means_within_angstrom": 0.35}}, "in_the_top_angstrom_of_a_cell_of_the_bare_face": "2 O and 1 Zr", "area_angstrom2": 77.2, "film_principal_strains": [0.0371, 0.0025], "angle_as_laid_between_film_shortest_in_plane_bond_and_face_shortest_repeat_degrees": 0.0, "k_mesh": [5, 2, 1], "electron_barrier_with_HSE06_edges_eV": 1.11, "ceramic_HSE06_gap_on_its_mesh_eV": 5.52, "barrier_range_over_the_middle_atoms_eV": 0.61, "barrier_definition": "The bulk's HSE06 conduction edge, lined up on the electrostatic potential at the slab's middle atoms, less the slab's r²SCAN+rVV10 Fermi level. The range is the span of those atoms' line-ups. That span is between single sites of a thin, relaxed slab, and isn't the mean's error. In 173 test designs the innermost atoms alone moved the mean by at most about 0.25 eV.", "bulk_HSE06_and_r2SCAN_edges_seconds_on_16_CPUs": 137, "crystals": ["ZrO₂ is indexed in Pca21, with a = 5.271 Å, b = 5.061 Å, c = 5.084 Å, as DFT relaxed it. It started from the Materials Project's entry mp-556605, which PET-MAD relaxed first."], "structure_relaxed_by_PET_MAD": {"cell_angstrom": [[0.0, 5.084, 0.0], [-15.184, 0.0, 0.0], [0.0, 0.0, 29.491]], "elements": ["O", "O", "O", "O", "O", "O", "Zr", "Zr", "Zr", "Zr", "Zr", "Zr", "O", "O", "O", "O", "O", "O", "O", "O", "O", "O", "O", "O", "Zr", "Zr", "Zr", "Zr", "Zr", "Zr", "O", "O", "O", "O", "O", "O", "O", "O", "O", "O", "O", "O", "Zr", "Zr", "Zr", "Zr", "Zr", "Zr", "O", "O", "O", "O", "O", "O", "O", "O", "O", "O", "O", "O", "Zr", "Zr", "Zr", "Zr", "Zr", "Zr", "O", "O", "O", "O", "O", "O", "Ti", "Ti", "Ti", "Ti", "Ti", "Ti", "Ti", "Ti", "Ti", "Ti", "Ti", "Ti", "Ti", "Ti", "Ti", "Ti", "Ti", "Ti", "Ti", "Ti", "Ti", "Ti", "Ti", "Ti", "Ti", "Ti", "Ti", "Ti", "Ti", "Ti", "Ti", "Ti", "Ti", "Ti", "Ti", "Ti", "Ti", "Ti", "Ti", "Ti"], "positions_angstrom": [[-5.031, 1.287, 5.5], [-15.154, 1.287, 5.5], [-10.093, 1.287, 5.5], [-7.622, 4.002, 5.714], [-2.561, 4.002, 5.714], [-12.684, 4.002, 5.714], [-8.908, 2.564, 6.45], [-3.847, 2.564, 6.45], [-13.97, 2.564, 6.45], [-6.284, 0.098, 6.616], [-1.223, 0.098, 6.616], [-11.346, 0.098, 6.616], [-7.37, 1.661, 7.29], [-2.308, 1.661, 7.29], [-12.431, 1.661, 7.29], [-10.01, 3.856, 7.591], [-4.948, 3.856, 7.591], [-15.071, 3.856, 7.591], [-10.007, 1.322, 8.09], [-4.946, 1.322, 8.09], [-15.068, 1.322, 8.09], [-7.329, 4.3, 8.458], [-2.267, 4.3, 8.458], [-12.39, 4.3, 8.458], [-6.279, 2.582, 9.055], [-1.218, 2.582, 9.055], [-11.341, 2.582, 9.055], [-8.959, 0.035, 9.337], [-3.898, 0.035, 9.337], [-14.02, 0.035, 9.337], [-7.946, 1.831, 9.902], [-2.884, 1.831, 9.902], [-13.007, 1.831, 9.902], [-5.254, 3.814, 10.425], [-0.193, 3.814, 10.425], [-10.316, 3.814, 10.425], [-5.254, 1.271, 10.615], [-0.193, 1.271, 10.615], [-10.316, 1.271, 10.615], [-7.962, 4.394, 11.194], [-2.834, 4.306, 11.154], [-13.015, 4.399, 11.164], [-8.994, 2.568, 11.687], [-3.907, 2.567, 11.628], [-13.983, 2.503, 11.627], [-6.295, 0.093, 11.96], [-1.122, -0.085, 11.994], [-11.306, 0.076, 11.991], [-7.28, 1.901, 12.564], [-2.386, 1.515, 12.781], [-12.319, 1.939, 12.605], [-9.939, 3.906, 13.08], [-4.884, 3.942, 12.972], [-15.029, 3.648, 13.051], [-9.974, 1.369, 13.341], [-4.924, 1.429, 13.19], [-14.968, 1.11, 13.231], [-7.119, 4.557, 13.94], [-2.114, 4.148, 13.869], [-12.284, 4.579, 13.761], [-6.2, 2.687, 14.272], [-1.087, 2.353, 14.283], [-11.39, 2.794, 14.306], [-8.869, 0.158, 14.608], [-3.754, 0.183, 14.291], [-14.067, -0.327, 14.644], [-7.978, 2.035, 15.077], [-2.64, 1.417, 15.731], [-11.865, 1.381, 15.818], [-4.462, 3.844, 15.698], [-15.308, 3.45, 15.891], [-10.248, 3.933, 15.891], [-14.945, 4.79, 17.395], [-13.558, 7.392, 16.663], [-18.131, 4.801, 17.052], [-16.489, 7.234, 17.122], [-21.072, 4.816, 16.895], [-19.537, 7.283, 16.889], [-24.158, 4.636, 17.43], [-22.798, 7.089, 16.934], [-27.116, 4.811, 16.928], [-25.762, 7.312, 17.182], [-16.659, 5.5, 19.374], [-15.004, 7.943, 19.405], [-19.594, 5.513, 19.223], [-18.071, 8.052, 19.254], [-22.446, 5.52, 19.381], [-21.113, 8.101, 19.176], [-25.726, 5.477, 19.37], [-24.094, 7.914, 19.408], [-13.331, 5.693, 19.312], [-27.315, 8.204, 19.201], [-14.998, 4.737, 21.678], [-13.48, 7.279, 21.678], [-18.035, 4.737, 21.678], [-16.516, 7.279, 21.678], [-21.072, 4.737, 21.678], [-19.553, 7.279, 21.678], [-24.108, 4.737, 21.678], [-22.59, 7.279, 21.678], [-27.145, 4.737, 21.678], [-25.627, 7.279, 21.678], [-16.516, 5.584, 23.991], [-14.998, 8.126, 23.991], [-19.553, 5.584, 23.991], [-18.035, 8.126, 23.991], [-22.59, 5.584, 23.991], [-21.072, 8.126, 23.991], [-25.627, 5.584, 23.991], [-24.108, 8.126, 23.991], [-13.48, 5.584, 23.991], [-27.145, 8.126, 23.991]]}, "structure_relaxed_by_DFT": {"cell_angstrom": [[0.0, 5.084, 0.0], [-15.184, 0.0, 0.0], [0.0, 0.0, 29.491]], "elements": ["O", "O", "O", "O", "O", "O", "Zr", "Zr", "Zr", "Zr", "Zr", "Zr", "O", "O", "O", "O", "O", "O", "O", "O", "O", "O", "O", "O", "Zr", "Zr", "Zr", "Zr", "Zr", "Zr", "O", "O", "O", "O", "O", "O", "O", "O", "O", "O", "O", "O", "Zr", "Zr", "Zr", "Zr", "Zr", "Zr", "O", "O", "O", "O", "O", "O", "O", "O", "O", "O", "O", "O", "Zr", "Zr", "Zr", "Zr", "Zr", "Zr", "O", "O", "O", "O", "O", "O", "Ti", "Ti", "Ti", "Ti", "Ti", "Ti", "Ti", "Ti", "Ti", "Ti", "Ti", "Ti", "Ti", "Ti", "Ti", "Ti", "Ti", "Ti", "Ti", "Ti", "Ti", "Ti", "Ti", "Ti", "Ti", "Ti", "Ti", "Ti", "Ti", "Ti", "Ti", "Ti", "Ti", "Ti", "Ti", "Ti", "Ti", "Ti", "Ti", "Ti"], "positions_angstrom": [[-5.031, 1.287, 5.5], [-15.154, 1.287, 5.5], [-10.093, 1.287, 5.5], [-7.622, 4.002, 5.714], [-2.561, 4.002, 5.714], [-12.684, 4.002, 5.714], [-8.908, 2.564, 6.45], [-3.847, 2.564, 6.45], [-13.97, 2.564, 6.45], [-6.284, 0.098, 6.616], [-1.223, 0.098, 6.616], [-11.346, 0.098, 6.616], [-7.37, 1.661, 7.29], [-2.308, 1.661, 7.29], [-12.431, 1.661, 7.29], [-10.01, 3.856, 7.591], [-4.948, 3.856, 7.591], [-15.071, 3.856, 7.591], [-10.007, 1.322, 8.09], [-4.946, 1.322, 8.09], [-15.068, 1.322, 8.09], [-7.329, 4.3, 8.458], [-2.267, 4.3, 8.458], [-12.39, 4.3, 8.458], [-6.279, 2.582, 9.055], [-1.218, 2.582, 9.055], [-11.341, 2.582, 9.055], [-8.959, 0.035, 9.337], [-3.898, 0.035, 9.337], [-14.02, 0.035, 9.337], [-7.946, 1.831, 9.902], [-2.884, 1.831, 9.902], [-13.007, 1.831, 9.902], [-5.254, 3.814, 10.425], [-0.193, 3.814, 10.425], [-10.316, 3.814, 10.425], [-5.254, 1.271, 10.615], [-0.193, 1.271, 10.615], [-10.316, 1.271, 10.615], [-7.972, 4.413, 11.145], [-2.841, 4.308, 11.128], [-13.026, 4.414, 11.15], [-8.994, 2.579, 11.72], [-3.934, 2.578, 11.665], [-13.993, 2.502, 11.663], [-6.331, 0.121, 11.989], [-1.147, -0.063, 12.001], [-11.314, 0.086, 12.011], [-7.271, 1.939, 12.524], [-2.395, 1.556, 12.748], [-12.307, 1.951, 12.571], [-9.955, 3.913, 13.05], [-4.863, 3.988, 12.952], [-15.055, 3.668, 13.016], [-9.977, 1.381, 13.35], [-4.949, 1.469, 13.255], [-14.99, 1.113, 13.231], [-7.179, 4.534, 13.831], [-2.089, 4.191, 13.91], [-12.286, 4.607, 13.777], [-6.164, 2.778, 14.356], [-1.083, 2.379, 14.315], [-11.414, 2.805, 14.335], [-8.887, 0.144, 14.598], [-3.745, 0.215, 14.317], [-14.073, -0.343, 14.634], [-7.867, 1.911, 15.058], [-2.595, 1.415, 15.709], [-11.82, 1.377, 15.847], [-4.47, 3.819, 15.681], [-15.336, 3.484, 15.926], [-10.209, 3.862, 15.861], [-14.902, 4.772, 17.398], [-13.512, 7.377, 16.656], [-18.094, 4.787, 17.002], [-16.452, 7.19, 17.119], [-21.041, 4.721, 17.022], [-19.508, 7.282, 16.946], [-24.108, 4.612, 17.405], [-22.789, 7.065, 16.951], [-27.099, 4.813, 16.971], [-25.706, 7.302, 17.226], [-16.624, 5.512, 19.368], [-14.999, 7.93, 19.41], [-19.527, 5.481, 19.253], [-17.996, 8.078, 19.255], [-22.423, 5.494, 19.387], [-21.097, 8.044, 19.229], [-25.696, 5.432, 19.366], [-24.031, 7.891, 19.389], [-13.309, 5.666, 19.33], [-27.299, 8.198, 19.249], [-15.0, 4.745, 21.652], [-13.481, 7.287, 21.652], [-18.036, 4.745, 21.652], [-16.518, 7.287, 21.652], [-21.073, 4.745, 21.652], [-19.555, 7.287, 21.652], [-24.11, 4.745, 21.652], [-22.592, 7.287, 21.652], [-27.147, 4.745, 21.652], [-25.628, 7.287, 21.652], [-16.518, 5.592, 23.965], [-15.0, 8.134, 23.965], [-19.555, 5.592, 23.965], [-18.036, 8.134, 23.965], [-22.592, 5.592, 23.965], [-21.073, 8.134, 23.965], [-25.628, 5.592, 23.965], [-24.11, 8.134, 23.965], [-13.481, 5.592, 23.965], [-27.147, 8.134, 23.965]]}, "notes_on_the_results": {"warnings": ["The ceramic's top, from which the height is taken, is at its highest O, and 0.40 Å above the bare face's. Of the atoms in its outer 1 Å, 5 of 6 O have risen by 0.15 to 0.53 Å, 1 of 6 O has sunk by 0.26 Å and 1 of 3 Zr has sunk by 0.26 Å. The rest have kept their heights within 0.1 Å.", "By PET-MAD's energies of known phases, these two would react, by 0.12 eV an atom. This is their contact before any new phase has grown."]}, "run_times": ["search of a film's placings with PET-MAD (112 atoms): 80 s on 16 vCPUs (AMD EPYC).", "r²SCAN+rVV10 relaxation of a slab, 5 runs (40 to 112 atoms): 51 to 640 s each on 16 vCPUs (AMD EPYC, Intel Xeon).", "r²SCAN+rVV10 levels of a slab (112 atoms): 112 s on 16 vCPUs (AMD EPYC)."]}